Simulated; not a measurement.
{"formula": "BaTi4O9", "space_group": "Pmmn", "property": "point defect", "of": {"defect": "K on Ba's site"}, "method": {"name": "r²SCAN supercell at one k-point, searched from several starting structures in PBEsol, relaxed in VASP, given its energies by single points in our DFT code, corrected for its size, and set against HSE06's band edges, with VASP's changes of energy in a larger supercell of 224 atoms", "program": "VASP 6.6.1 for the supercells' structures, with our DFT code for their energies, our DFT code for the band edges and the permittivity, and pydefect 0.10.1 for the correction", "known_error": "Twenty-four acceptors' levels were 0.26 eV from measured ones on average, and mostly too deep; formation energies were 0.5 eV off for Schottky and Frenkel pairs, nearly all in halides, and a like calculation of neutral oxygen vacancies was 0.8 eV off; those tests had no larger supercell, with which 21 acceptors' error fell from 0.22 to 0.16 eV. All those tests but the oxygen vacancies' had VASP's energies for the supercells, and not our DFT code's. The cells weren't relaxed again in our DFT code, which would usually change the energies only slightly."}, "notes": ["Charges from +3 to −1 were calculated, in a supercell of 112 atoms whose images lie 9.9 Å apart. There, at one mean-value k-point, away from Γ, VASP relaxed 27 defect structures with PBEsol, and then, with r²SCAN, the best at each charge that the defect held. A relaxation stops, often at its first step in the second functional, once it is predicted to gain under 4 meV more in the first or 8 meV in the second, and that gain is counted. One that runs out of steps may have up to 50 meV left. The size correction (after Kumagai and Oba) uses a static permittivity of 37 to 57 by axis.", "Only the nearest neighbours are listed, so longer bonds may be left out. In such a compound of Ti, HSE06's gap may be too wide as well as too narrow, and the levels' depths err with it. The edges' error also passes into the formation energies of charged states, and of those with a shallow or localised carrier.", "The remaining notes are on the crystal's structure and ground state.", "In a wide-gap oxide of Ti, V, Nb, Ta, Mo or W, the gap in r²SCAN is typically 0 to 15% below the measured edge of absorption, by our tests."], "caution": "Some of these results are doubtful; see the notes after them.", "structure": {"origin_choice": 2, "cell": {"a": 3.786, "b": 14.571, "c": 6.323}, "sites": [["Ba", "2a", 0.25, 0.25, 0.2118], ["Ti", "4e", 0.25, 0.538, 0.695], ["Ti", "4e", 0.25, 0.6284, 0.248], ["O", "2b", 0.25, 0.75, 0.1604], ["O", "4e", 0.25, 0.0104, 0.3485], ["O", "4e", 0.25, 0.0994, 0.7593], ["O", "4e", 0.25, 0.5956, 0.938], ["O", "4e", 0.25, 0.6511, 0.5431]], "relaxed_in": "r²SCAN", "starting_structure": "a calculated one from the Materials Project"}, "values": {"host_band_gap_eV": 4.43, "stable_charges": null, "transition_levels": [{"charges": "+2/+1", "above_valence_band_eV": null, "below_conduction_band_eV": null}, {"charges": "+1/-1", "above_valence_band_eV": null, "below_conduction_band_eV": null}], "formation_energy_with_fermi_level_at_valence_band_top_eV": {"+2": -1.09, "+1": null, "-1": 2.38}, "formation_energy_with_fermi_level_in_mid_gap_eV": 0.16, "growth_for_these_energies": {"favours_the_defect": "most", "chemical_potentials_from_elements_at_0_K_eV": {"K": -3.06, "Ba": -6.24}, "in_equilibrium_with": ["the phases into which the crystal would decompose, in its place", "O₂ gas at 1000 K and 1 bar", "solid Ba₂Ti₉O₂₀ from the Materials Project", "solid Ba₄Ti₁₃O₃₀ from the Materials Project", "solid K₂Ti₆O₁₃ from the Materials Project"]}, "unpaired_electrons": {"+2": 1, "+1": 0, "-1": 0}}, "ground_state": {"method": "r²SCAN", "program": "our DFT code", "energy_above_hull_meV_per_atom": 9, "magnetic_order": "none"}, "notes_on_the_results": {"notes": ["Aligned by the mean electrostatic potential, HSE06's valence-band top lies 0.67 eV below r²SCAN's, and its conduction-band bottom 0.55 eV above r²SCAN's, whose gap is 3.21 eV with the supercell's settings. Unless it is said below, a deep level stays put while those edges move, so its depth changes by that edge's shift.", "The formation energies and levels are from single points in our DFT code with r²SCAN, at the same k-point, on the structures that VASP relaxed: the perfect cell's and the defect's at charges of +3, +2, +1 and −1, and also as the trapped hole distorts it. The elements' energies are our DFT code's too, as the chemical potentials are. The structures, the spins, the orbitals that decide which states count, the changes in the larger supercell and the relaxation that follows a capture are VASP's. So are r²SCAN's own gap and band edges above.", "With r²SCAN, VASP also relaxed the states that are stable or nearly so in a larger supercell, of 224 atoms whose images lie 14.7 Å apart, and corrected them likewise. That changed their energies by +0.13 eV at +2, 0.00 eV at +1, +0.03 eV at 0 with the hole trapped and 0.00 eV at −1. The results include those changes, while the structures, the relaxation that follows a capture and any other state's energy are the first cell's. Counting from the valence-band top, the first cell alone gave (+2/−1) at 1.20 eV. Not all of that is settled.", "At a charge of −1, it has 10 O at 2.87 to 3.16 Å, where Ba had 10 O at 2.84 to 3.09 Å. At a charge of +2, with one unpaired electron and 87% of the atoms' spin on two O, it has 12 O at 2.83 to 3.42 Å, where Ba had 12 O at 2.84 to 3.61 Å, and 2 O atoms have moved 0.8 Å off their sites, and two O have formed a bond of 1.33 Å.", "At a charge of +1 it or the atoms near it can rearrange, but the best such structure that was found misses being stable by 0.25 eV where it comes nearest: it has 10 O at 2.69 to 3.24 Å, where Ba had 10 O at 2.84 to 3.09 Å, and one O atom has moved 0.7 Å off its site, and two O have formed a bond of 1.50 Å.", "These energies put the crystal 9 meV per atom above its competing phases of other formulas, which is within the functional's error, so it is taken as level with them, which narrows the chemical potentials' range or fixes them.", "The following capture's numbers are only for information, and aren't settled, since one of its two states is never stable. At a charge of 0 the defect can capture an electron from the conduction-band bottom, which frees 3.65 eV. The atoms then move, by 2.4 amu^½ Å in mass-weighted distance, and give 1.04 eV to phonons, so the emission peaks at 2.61 eV. Of that relaxation, 0.26 eV is the correction for the cell's size, mostly for the ions' polarisation beyond it. The motion and its forces are only those within the cell. By the forces that set off that motion, the phonons' mean energy is 65 meV, and so the Huang–Rhys factor is 16. That makes the band 0.61 eV wide at half its height in the cold, and 0.66 eV at 300 K. The two states' parabolas cross 1.6 eV up, which is the classical barrier to capture without light. Any error in HSE06's gap passes into these energies. This capture is at the level (0/−1), 0.78 eV above the valence-band top and 3.65 eV below the conduction-band bottom. That isn't among the levels above, since the state at a charge of 0 misses being stable by 0.38 eV where it comes nearest. In that state the hole traps itself. 62% of its orbital is on one O, with 16% in all on two more O nearby. The first O's 3 bonds to Ti, of 1.94 to 2.02 Å, lengthen by between 0.08 and 0.14 Å. Farther out, two O at 2.65 to 2.69 Å move most, by 0.14 to 0.18 Å.", "These further numbers aren't settled. A state at a charge of +3 isn't counted, since this method can't put a further, loosely held hole on the same footing as the trapped first one. If it is counted, then by r²SCAN's own states, at +3, +2, +1 and −1, without the trapped one, (+3/+2) lies 0.56 eV above the valence-band top.", "The closed shell at a charge of +1 came out unstable beside a stable open one, from whose structure it wasn't started. So a lower form or spin of it may have been missed, and its energy and levels aren't settled.", "These numbers aren't settled, and are only for information. The charges that came out stable are +2 and −1. With the Fermi level at the valence-band top, the formation energy came out at 0.32 eV at a charge of +1. Counted from the valence-band top, the runs put the level (+2/−1) at 1.16 eV.", "With the Fermi level at the valence-band top, the formation energy is 1.60 eV at a charge of 0. By these runs that charge is never stable.", "O₂ is taken as no richer than at 1000 K and 1 bar, and all else is at 0 K. With the Fermi level less than 0.55 eV above the valence-band top, or less than 2.05 eV below the conduction-band bottom, its energy is below zero, so it would form until it had pushed the Fermi level back."]}, "run_times": {"this_property": ["Our DFT code, r²SCAN single point, 7 runs: from 21 s (28 atoms, 24 k-points) to 3.4 min (112 atoms, 1 k-point, charged cell) on 4 vCPUs, summing to 11 min.", "Our DFT code, HSE06 single point with band energies (28 atoms, 18 k-points, bands at 8 k-points): 3.5 min on 16 vCPUs (AMD EPYC).", "Our DFT code, r²SCAN single point with band energies, 2 runs (28 atoms, 64 k-points): 36 s (bands at 4 k-points) and 83 s (bands at 14 k-points) on 4 vCPUs.", "Our DFT code, r²SCAN DFPT Γ-point phonons, permittivity and Born charges with their ground state (28 atoms, 24 k-points, further k-points of its own for the field's response): 1.8 min on 16 vCPUs (Intel Xeon).", "pydefect, finite-size charge corrections, 38 runs: 2 to 7 s each on 4 vCPUs, summing to 1.9 min.", "Its runs, timed or not, include those on the perfect crystal, and any on an element, but not those behind its hull of competing phases."]}}